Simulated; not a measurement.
{"material": "amorphous ScTaO₄ on GaAs", "family": "amorphous insulators on silicon, germanium and other cubic channels", "design": {"channel": "GaAs", "host": "Sc", "guest": "Ta", "share": 0.5, "nitrogen": 0}, "what": "one periodic stack of amorphous ScTaO₄ and GaAs(001), with two interfaces", "formula": "Ga48Sc21Ta21As40O96", "method": "A stack is periodic, with two abrupt interfaces on GaAs(001), and has no native oxide, interlayer, hydrogen or fixed charge. Both of the channel's faces end in Ga. The insulator has just enough extra anions to take the electrons of the faces' cut bonds. The insulator was melted and quenched between the faces by the learned potential PET-MAD, with every mass set to 25 u, under restraints that keep the channel whole, its back bonds free of anions, the anions apart and the film unpolarised. Then r²SCAN relaxed it for up to about eight steps at one k-point, with the channel's inner planes held, and lined up the two sides by the potentials at their atoms. The insulator's edges are medians over 6 cells of the glass alone, which PET-MAD quenched and r²SCAN relaxed. They are from PBE0 with 1/ε∞ of exact exchange, in one snapshot of PET-MAD's zero-point and 300 K vibrations. The channel's edges are HSE06's at r²SCAN's lattice, with the valence edge raised as spin–orbit coupling raises r²SCAN's. The code is our DFT code, but for the channel's lattice and spin–orbit shift and the glass's ε∞, which are VASP's.", "check_against_measurements": {"summary": "This method failed its check, against internal photoemission from one group on 12 channels and photoemission from seven groups on silicon. Between channels, a change in the insulator's conduction edge over the channel's valence edge was 0.68 eV off (root mean square), where 0.5 was allowed and predicting no change gives 0.70. A change of insulator was 0.69 eV off for electrons, against 0.64, and 0.87 for holes, against 0.92. Without silica, both were about twice as far off as predicting no change. Against internal photoemission, the conduction edges of insulators other than silica lay 0.5 eV too low on silicon, on average, and 0.5 eV too high on germanium. Barriers for holes were 0.7 eV too high on average, and Al₂O₃'s and HfO₂'s on silicon 0.9 to 2.3 eV too high. Nine of the alloy channels weren't compared, SiGe among them. The channel's gap, which the barrier for electrons subtracts, is unchecked, as are the density, the permittivity and the bonds.", "properties": {}}, "caveats": ["The potential feels no long-range field, and it sets where the ions near the interface end up, and so the interface's dipole. Melting eight pairs again in r²SCAN moved their mean barriers by up to 0.7 eV, and the standard errors leave that out.", "A stack has a gap if r²SCAN gives it over 0.3 eV at its one k-point. The others are averaged in, and the mean is unsound if they are the majority.", "By our own rule, a cell is partly crystallised if its cations' strongest Bragg peak is over half a perfect crystal's. Glassy ones have 0.15 to 0.4 of it, and some lie between.", "The hybrid's gaps of these glasses can miss those of real films by about 2 eV either way. Silica's is 9.9 eV against a measured 8.9 (Afanas'ev and Stesmans, 2000)."], "this_stack": {"electron_barrier_ev": 1.101, "hole_barrier_ev": 3.412, "r2scan_gap_at_one_k_point_ev": 1.563}, "mean_of_all_stacks": {"electron_barrier_ev": 1.449, "hole_barrier_ev": 3.064, "percent_with_a_gap": 100.0}, "partly_crystallised": false, "strongest_bragg_peak_of_the_cations": 0.227, "mean_atom_of_the_channel_faces": {"bonds_to_insulator_anions": 2.188, "bonds_to_insulator_cations": 0.0, "bonds_along_the_face": 0.0, "share_with_under_four_bonds": 0.0}, "largest_force_left_ev_angstrom": 0.104, "quench_ps": 13.8, "structure_from_learned_potential": {"lattice_angstrom": [[11.336, 0.0, 0.0], [0.0, 11.336, 0.0], [0.0, 0.0, 33.417]], "sites_fractional": [["Ga", 0.0106, 0.019, 0.4168], ["Ga", 0.222, 0.2252, 0.4158], ["Ga", 0.0371, 0.5242, 0.4385], ["Ga", 0.2069, 0.7564, 0.4358], ["Ga", 0.479, 0.0108, 0.4214], ["Ga", 0.7076, 0.2022, 0.4326], ["Ga", 0.5201, 0.5281, 0.424], ["Ga", 0.7402, 0.7275, 0.4172], ["As", 0.1134, 0.3839, 0.3843], ["As", 0.3662, 0.1246, 0.3749], ["As", 0.1232, 0.8732, 0.3793], ["As", 0.366, 0.6362, 0.3865], ["As", 0.6232, 0.3664, 0.3879], ["As", 0.8598, 0.1287, 0.3821], ["As", 0.6134, 0.8733, 0.3843], ["As", 0.8825, 0.6138, 0.3801], ["Ga", 0.9928, 0.2539, 0.3404], ["Ga", 0.2451, 0.9933, 0.3364], ["Ga", 0.9953, 0.7457, 0.3387], ["Ga", 0.253, 0.5026, 0.3419], ["Ga", 0.5028, 0.2546, 0.3393], ["Ga", 0.7457, 0.9959, 0.3399], ["Ga", 0.4918, 0.7456, 0.3403], ["Ga", 0.7498, 0.4951, 0.3409], ["As", 0.125, 0.125, 0.2968], ["As", 0.375, 0.375, 0.2968], ["As", 0.125, 0.625, 0.2968], ["As", 0.375, 0.875, 0.2968], ["As", 0.625, 0.125, 0.2968], ["As", 0.875, 0.375, 0.2968], ["As", 0.625, 0.625, 0.2968], ["As", 0.875, 0.875, 0.2968], ["Ga", 0.0, 0.0, 0.2544], ["Ga", 0.25, 0.25, 0.2544], ["Ga", 0.0, 0.5, 0.2544], ["Ga", 0.25, 0.75, 0.2544], ["Ga", 0.5, 0.0, 0.2544], ["Ga", 0.75, 0.25, 0.2544], ["Ga", 0.5, 0.5, 0.2544], ["Ga", 0.75, 0.75, 0.2544], ["As", 0.125, 0.375, 0.212], ["As", 0.375, 0.125, 0.212], ["As", 0.125, 0.875, 0.212], ["As", 0.375, 0.625, 0.212], ["As", 0.625, 0.375, 0.212], ["As", 0.875, 0.125, 0.212], ["As", 0.625, 0.875, 0.212], ["As", 0.875, 0.625, 0.212], ["Ga", 0.0, 0.25, 0.1696], ["Ga", 0.25, 0.0, 0.1696], ["Ga", 0.0, 0.75, 0.1696], ["Ga", 0.25, 0.5, 0.1696], ["Ga", 0.5, 0.25, 0.1696], ["Ga", 0.75, 0.0, 0.1696], ["Ga", 0.5, 0.75, 0.1696], ["Ga", 0.75, 0.5, 0.1696], ["As", 0.125, 0.125, 0.1272], ["As", 0.375, 0.375, 0.1272], ["As", 0.125, 0.625, 0.1272], ["As", 0.375, 0.875, 0.1272], ["As", 0.625, 0.125, 0.1272], ["As", 0.875, 0.375, 0.1272], ["As", 0.625, 0.625, 0.1272], ["As", 0.875, 0.875, 0.1272], ["Ga", 0.9932, 0.0071, 0.0871], ["Ga", 0.2523, 0.2483, 0.0881], ["Ga", 0.9963, 0.5036, 0.0839], ["Ga", 0.2502, 0.7511, 0.0829], ["Ga", 0.5127, 0.988, 0.086], ["Ga", 0.7524, 0.2528, 0.0831], ["Ga", 0.5001, 0.5049, 0.0839], ["Ga", 0.7507, 0.7479, 0.0826], ["As", 0.1346, 0.3779, 0.0467], ["As", 0.3817, 0.1197, 0.0511], ["As", 0.1157, 0.8849, 0.0472], ["As", 0.3837, 0.6293, 0.0359], ["As", 0.6307, 0.3869, 0.0418], ["As", 0.88, 0.1271, 0.0383], ["As", 0.619, 0.8599, 0.0395], ["As", 0.8725, 0.6199, 0.0364], ["Ga", 0.0369, 0.242, 0.0031], ["Ga", 0.2368, 0.0239, 0.0103], ["Ga", 0.9957, 0.7659, 0.002], ["Ga", 0.2891, 0.4603, 0.0027], ["Ga", 0.5068, 0.243, 0.0109], ["Ga", 0.7693, 0.9684, 0.0029], ["Ga", 0.4791, 0.7228, 0.9742], ["Ga", 0.7196, 0.5199, 0.9901], ["Ta", 0.2856, 0.7543, 0.7556], ["Ta", 0.3092, 0.4086, 0.4881], ["O", 0.8598, 0.2825, 0.6335], ["Sc", 0.955, 0.6919, 0.7722], ["Ta", 0.5135, 0.3438, 0.6219], ["O", 0.6329, 0.6456, 0.9655], ["O", 0.8191, 0.7806, 0.7945], ["O", 0.4025, 0.1188, 0.9354], ["O", 0.1262, 0.709, 0.8953], ["Ta", 0.2098, 0.8415, 0.9385], ["O", 0.9668, 0.6343, 0.834], ["O", 0.6482, 0.082, 0.6306], ["O", 0.1127, 0.2388, 0.6387], ["O", 0.1739, 0.738, 0.662], ["O", 0.8256, 0.3296, 0.7184], ["Ta", 0.1188, 0.3942, 0.6613], ["Ta", 0.876, 0.3219, 0.923], ["O", 0.1482, 0.8781, 0.4754], ["Ta", 0.357, 0.8895, 0.8363], ["Ta", 0.9664, 0.7245, 0.8818], ["Ta", 0.4654, 0.1216, 0.5046], ["O", 0.3804, 0.0111, 0.4687], ["O", 0.3459, 0.5176, 0.8733], ["O", 0.1266, 0.1147, 0.4415], ["O", 0.3457, 0.7005, 0.941], ["O", 0.2689, 0.2599, 0.888], ["O", 0.8714, 0.6704, 0.9221], ["O", 0.3736, 0.0543, 0.8333], ["O", 0.046, 0.1656, 0.7184], ["O", 0.4368, 0.4883, 0.4696], ["Sc", 0.8514, 0.5121, 0.7132], ["O", 0.0634, 0.08, 0.531], ["O", 0.1253, 0.4411, 0.851], ["O", 0.8252, 0.6533, 0.5381], ["O", 0.2873, 0.8812, 0.8862], ["O", 0.2015, 0.4829, 0.6253], ["O", 0.0222, 0.9261, 0.6907], ["Ta", 0.5516, 0.0275, 0.9412], ["Ta", 0.5551, 0.5757, 0.7529], ["O", 0.8366, 0.1948, 0.5543], ["Ta", 0.2303, 0.7752, 0.5257], ["O", 0.8927, 0.9184, 0.5399], ["O", 0.1245, 0.7285, 0.9706], ["O", 0.3238, 0.1654, 0.7518], ["Sc", 0.9169, 0.9897, 0.9264], ["O", 0.6776, 0.5738, 0.717], ["O", 0.3184, 0.1524, 0.5313], ["O", 0.348, 0.8463, 0.7094], ["Ta", 0.9075, 0.2135, 0.7459], ["O", 0.0069, 0.3013, 0.7814], ["O", 0.5479, 0.0361, 0.5449], ["Ta", 0.779, 0.5794, 0.4904], ["O", 0.0684, 0.7681, 0.54], ["O", 0.8913, 0.3864, 0.8721], ["O", 0.5962, 0.1327, 0.9824], ["O", 0.6522, 0.9416, 0.792], ["Ta", 0.6758, 0.7964, 0.8213], ["O", 0.4435, 0.3048, 0.8411], ["O", 0.9054, 0.4966, 0.4704], ["Sc", 0.244, 0.5819, 0.9163], ["O", 0.9318, 0.884, 0.8791], ["O", 0.4452, 0.9116, 0.6219], ["O", 0.3064, 0.6906, 0.5666], ["Sc", 0.2024, 0.0402, 0.4929], ["Sc", 0.728, 0.2115, 0.6649], ["Sc", 0.0964, 0.0659, 0.6623], ["O", 0.1279, 0.7265, 0.7513], ["O", 0.1717, 0.4728, 0.4708], ["O", 0.3117, 0.2628, 0.462], ["Sc", 0.2736, 0.2544, 0.9483], ["O", 0.2481, 0.9288, 0.5433], ["Sc", 0.2919, 0.8736, 0.6501], ["O", 0.7297, 0.9725, 0.9458], ["O", 0.0079, 0.3265, 0.9556], ["O", 0.866, 0.1596, 0.9181], ["O", 0.5846, 0.309, 0.6706], ["O", 0.5073, 0.8383, 0.8399], ["O", 0.2737, 0.3607, 0.7926], ["O", 0.7799, 0.2037, 0.4815], ["Sc", 0.0655, 0.9439, 0.5719], ["O", 0.6532, 0.6061, 0.446], ["O", 0.5814, 0.0759, 0.8902], ["O", 0.9236, 0.6872, 0.7082], ["Sc", 0.1734, 0.2728, 0.753], ["Ta", 0.2814, 0.3862, 0.8503], ["Sc", 0.8946, 0.077, 0.5085], ["Ta", 0.0171, 0.7759, 0.671], ["O", 0.2754, 0.042, 0.6826], ["O", 0.3068, 0.9249, 0.775], ["O", 0.6079, 0.6549, 0.7986], ["O", 0.524, 0.4243, 0.7639], ["O", 0.9476, 0.7892, 0.6203], ["O", 0.063, 0.6824, 0.4486], ["Ta", 0.674, 0.0713, 0.7587], ["Ta", 0.3665, 0.017, 0.7287], ["O", 0.539, 0.8558, 0.9454], ["O", 0.7712, 0.1068, 0.7115], ["O", 0.575, 0.1101, 0.4523], ["O", 0.3906, 0.3315, 0.9854], ["O", 0.9772, 0.0636, 0.6121], ["O", 0.0892, 0.9518, 0.9361], ["Sc", 0.6956, 0.2955, 0.5287], ["O", 0.165, 0.1525, 0.9829], ["O", 0.3028, 0.4064, 0.5456], ["O", 0.3716, 0.2644, 0.6127], ["O", 0.678, 0.8486, 0.5918], ["Sc", 0.8345, 0.7886, 0.5742], ["Sc", 0.325, 0.5352, 0.5888], ["Ta", 0.9514, 0.218, 0.5936], ["O", 0.7148, 0.7806, 0.8745], ["O", 0.2011, 0.3804, 0.7087], ["Sc", 0.2373, 0.2541, 0.5742], ["O", 0.8241, 0.1213, 0.7837], ["O", 0.6258, 0.3037, 0.5854], ["O", 0.2996, 0.7394, 0.8112], ["Sc", 0.4416, 0.2821, 0.7833], ["O", 0.9818, 0.4718, 0.6729], ["O", 0.5288, 0.2692, 0.5088], ["Sc", 0.4288, 0.1596, 0.8749], ["Ta", 0.5772, 0.973, 0.5981], ["O", 0.6921, 0.46, 0.5139], ["O", 0.4745, 0.5024, 0.6159], ["O", 0.592, 0.1924, 0.7786], ["Sc", 0.723, 0.7801, 0.9351], ["O", 0.928, 0.9705, 0.4617], ["O", 0.5289, 0.028, 0.724], ["O", 0.3037, 0.7156, 0.4794], ["O", 0.1701, 0.9579, 0.6205], ["O", 0.228, 0.4428, 0.9511], ["Sc", 0.9727, 0.4485, 0.8238], ["O", 0.883, 0.8616, 0.9755], ["O", 0.4029, 0.6375, 0.7406], ["O", 0.8156, 0.7441, 0.4665], ["Sc", 0.9722, 0.8115, 0.4859], ["O", 0.7627, 0.4082, 0.9514], ["O", 0.9141, 0.5239, 0.7682], ["O", 0.307, 0.9197, 0.9749], ["O", 0.0699, 0.3057, 0.5676]]}, "structure_after_r2scan": {"lattice_angstrom": [[11.336, 0.0, 0.0], [0.0, 11.336, 0.0], [0.0, 0.0, 33.417]], "sites_fractional": [["Ga", 0.0167, 0.0225, 0.4172], ["Ga", 0.2333, 0.2245, 0.4166], ["Ga", 0.067, 0.5121, 0.4453], ["Ga", 0.2295, 0.7521, 0.4379], ["Ga", 0.4755, 0.0111, 0.4214], ["Ga", 0.706, 0.2043, 0.4315], ["Ga", 0.5303, 0.5302, 0.4238], ["Ga", 0.7507, 0.7273, 0.417], ["As", 0.1214, 0.3836, 0.3865], ["As", 0.367, 0.1214, 0.3732], ["As", 0.128, 0.8713, 0.3819], ["As", 0.3732, 0.6366, 0.3874], ["As", 0.6256, 0.3679, 0.3871], ["As", 0.8625, 0.1297, 0.3828], ["As", 0.6182, 0.8751, 0.3868], ["As", 0.8885, 0.6102, 0.3805], ["Ga", 0.9953, 0.2563, 0.3413], ["Ga", 0.2425, 0.9903, 0.3363], ["Ga", 0.9967, 0.7466, 0.3394], ["Ga", 0.2538, 0.5038, 0.3421], ["Ga", 0.5033, 0.2547, 0.3391], ["Ga", 0.7473, 0.9972, 0.3401], ["Ga", 0.4965, 0.7503, 0.3407], ["Ga", 0.7528, 0.4987, 0.3404], ["As", 0.125, 0.125, 0.2968], ["As", 0.375, 0.375, 0.2968], ["As", 0.125, 0.625, 0.2968], ["As", 0.375, 0.875, 0.2968], ["As", 0.625, 0.125, 0.2968], ["As", 0.875, 0.375, 0.2968], ["As", 0.625, 0.625, 0.2968], ["As", 0.875, 0.875, 0.2968], ["Ga", 0.0, 0.0, 0.2544], ["Ga", 0.25, 0.25, 0.2544], ["Ga", 0.0, 0.5, 0.2544], ["Ga", 0.25, 0.75, 0.2544], ["Ga", 0.5, 0.0, 0.2544], ["Ga", 0.75, 0.25, 0.2544], ["Ga", 0.5, 0.5, 0.2544], ["Ga", 0.75, 0.75, 0.2544], ["As", 0.125, 0.375, 0.212], ["As", 0.375, 0.125, 0.212], ["As", 0.125, 0.875, 0.212], ["As", 0.375, 0.625, 0.212], ["As", 0.625, 0.375, 0.212], ["As", 0.875, 0.125, 0.212], ["As", 0.625, 0.875, 0.212], ["As", 0.875, 0.625, 0.212], ["Ga", 0.0, 0.25, 0.1696], ["Ga", 0.25, 0.0, 0.1696], ["Ga", 0.0, 0.75, 0.1696], ["Ga", 0.25, 0.5, 0.1696], ["Ga", 0.5, 0.25, 0.1696], ["Ga", 0.75, 0.0, 0.1696], ["Ga", 0.5, 0.75, 0.1696], ["Ga", 0.75, 0.5, 0.1696], ["As", 0.125, 0.125, 0.1272], ["As", 0.375, 0.375, 0.1272], ["As", 0.125, 0.625, 0.1272], ["As", 0.375, 0.875, 0.1272], ["As", 0.625, 0.125, 0.1272], ["As", 0.875, 0.375, 0.1272], ["As", 0.625, 0.625, 0.1272], ["As", 0.875, 0.875, 0.1272], ["Ga", 0.9934, 0.0065, 0.0862], ["Ga", 0.2535, 0.2465, 0.0873], ["Ga", 0.9975, 0.5018, 0.0831], ["Ga", 0.2524, 0.7479, 0.083], ["Ga", 0.5136, 0.9864, 0.0855], ["Ga", 0.7537, 0.2508, 0.0827], ["Ga", 0.501, 0.5027, 0.0833], ["Ga", 0.7511, 0.7461, 0.0821], ["As", 0.1348, 0.3745, 0.0451], ["As", 0.3814, 0.1151, 0.0496], ["As", 0.1196, 0.882, 0.0474], ["As", 0.3815, 0.6234, 0.0346], ["As", 0.6303, 0.382, 0.0411], ["As", 0.8779, 0.1236, 0.0364], ["As", 0.6168, 0.8555, 0.0386], ["As", 0.8722, 0.6177, 0.0355], ["Ga", 0.0376, 0.2364, 0.0017], ["Ga", 0.2387, 0.0167, 0.0081], ["Ga", 0.9981, 0.7653, 0.0026], ["Ga", 0.2905, 0.4523, 0.001], ["Ga", 0.5084, 0.2358, 0.0092], ["Ga", 0.7676, 0.9612, 0.0014], ["Ga", 0.4747, 0.7142, 0.9726], ["Ga", 0.7195, 0.5146, 0.9892], ["Ta", 0.2831, 0.7385, 0.7487], ["Ta", 0.3447, 0.3982, 0.4908], ["O", 0.8502, 0.2661, 0.6305], ["Sc", 0.9526, 0.6708, 0.7694], ["Ta", 0.5108, 0.3437, 0.6204], ["O", 0.629, 0.6373, 0.964], ["O", 0.8121, 0.757, 0.7896], ["O", 0.4006, 0.1098, 0.9334], ["O", 0.1128, 0.6932, 0.8944], ["Ta", 0.207, 0.8322, 0.9352], ["O", 0.9575, 0.6158, 0.8322], ["O", 0.6311, 0.0923, 0.6276], ["O", 0.0857, 0.2167, 0.6437], ["O", 0.1632, 0.6907, 0.6555], ["O", 0.8243, 0.3081, 0.7156], ["Ta", 0.1051, 0.3734, 0.6594], ["Ta", 0.872, 0.3106, 0.9229], ["O", 0.1593, 0.8751, 0.4785], ["Ta", 0.3573, 0.8697, 0.8316], ["Ta", 0.9529, 0.7067, 0.8806], ["Ta", 0.4473, 0.1393, 0.4989], ["O", 0.3706, 0.014, 0.4684], ["O", 0.3368, 0.5028, 0.8693], ["O", 0.1304, 0.121, 0.4433], ["O", 0.3416, 0.6883, 0.9391], ["O", 0.2631, 0.245, 0.8862], ["O", 0.8632, 0.6588, 0.9233], ["O", 0.3687, 0.0354, 0.8304], ["O", 0.0341, 0.1298, 0.7207], ["O", 0.4491, 0.5022, 0.4709], ["Sc", 0.8481, 0.4914, 0.7099], ["O", 0.044, 0.0711, 0.5338], ["O", 0.1173, 0.42, 0.8477], ["O", 0.7993, 0.6403, 0.5396], ["O", 0.2819, 0.8564, 0.8805], ["O", 0.2086, 0.4307, 0.6203], ["O", 0.0218, 0.892, 0.6913], ["Ta", 0.5491, 0.0167, 0.9393], ["Ta", 0.5474, 0.5514, 0.7474], ["O", 0.8255, 0.1781, 0.5542], ["Ta", 0.2395, 0.7863, 0.5296], ["O", 0.8895, 0.8966, 0.5386], ["O", 0.1222, 0.7271, 0.9693], ["O", 0.3147, 0.1434, 0.7494], ["Sc", 0.9154, 0.9786, 0.9256], ["O", 0.6738, 0.5478, 0.7135], ["O", 0.2967, 0.1782, 0.5259], ["O", 0.3234, 0.8339, 0.6998], ["Ta", 0.8959, 0.1864, 0.7452], ["O", 0.9937, 0.2762, 0.7805], ["O", 0.5257, 0.0607, 0.5425], ["Ta", 0.7888, 0.5714, 0.489], ["O", 0.0792, 0.7583, 0.5399], ["O", 0.8843, 0.3721, 0.8713], ["O", 0.5946, 0.1228, 0.9802], ["O", 0.6381, 0.9049, 0.7821], ["Ta", 0.6687, 0.7676, 0.8163], ["O", 0.4361, 0.2872, 0.8382], ["O", 0.9308, 0.5014, 0.476], ["Sc", 0.2405, 0.571, 0.9134], ["O", 0.9213, 0.8664, 0.8789], ["O", 0.4309, 0.9189, 0.6192], ["O", 0.3013, 0.7164, 0.5798], ["Sc", 0.1881, 0.0445, 0.4957], ["Sc", 0.721, 0.2058, 0.6647], ["Sc", 0.0867, 0.0373, 0.6636], ["O", 0.1264, 0.7025, 0.7482], ["O", 0.1996, 0.4525, 0.4749], ["O", 0.3467, 0.2615, 0.4566], ["Sc", 0.2736, 0.2462, 0.9467], ["O", 0.2421, 0.9412, 0.5469], ["Sc", 0.2852, 0.8239, 0.6365], ["O", 0.725, 0.9547, 0.9437], ["O", 0.0075, 0.3181, 0.9535], ["O", 0.8601, 0.148, 0.9199], ["O", 0.5819, 0.3105, 0.669], ["O", 0.5088, 0.823, 0.8389], ["O", 0.2633, 0.3352, 0.7904], ["O", 0.7702, 0.187, 0.4814], ["Sc", 0.0489, 0.9292, 0.5725], ["O", 0.6638, 0.6068, 0.4457], ["O", 0.577, 0.0635, 0.888], ["O", 0.9189, 0.665, 0.7051], ["Sc", 0.1615, 0.2458, 0.7521], ["Ta", 0.2746, 0.3684, 0.8477], ["Sc", 0.8803, 0.0599, 0.5082], ["Ta", 0.012, 0.7485, 0.6667], ["O", 0.2612, 0.0476, 0.6784], ["O", 0.3109, 0.9056, 0.7685], ["O", 0.5992, 0.6278, 0.7943], ["O", 0.5078, 0.4017, 0.7587], ["O", 0.9284, 0.7721, 0.6184], ["O", 0.0892, 0.6726, 0.4508], ["Ta", 0.6596, 0.0451, 0.7541], ["Ta", 0.3553, 0.002, 0.7204], ["O", 0.5323, 0.8446, 0.9422], ["O", 0.7612, 0.0892, 0.7087], ["O", 0.5642, 0.1212, 0.4516], ["O", 0.3922, 0.3245, 0.9836], ["O", 0.9675, 0.0424, 0.6129], ["O", 0.0904, 0.9452, 0.9305], ["Sc", 0.6879, 0.2851, 0.5274], ["O", 0.1654, 0.1461, 0.9816], ["O", 0.3178, 0.4245, 0.5484], ["O", 0.3829, 0.2456, 0.6094], ["O", 0.6603, 0.8667, 0.585], ["Sc", 0.8095, 0.7804, 0.5735], ["Sc", 0.315, 0.5446, 0.5933], ["Ta", 0.9452, 0.1972, 0.5926], ["O", 0.7159, 0.7484, 0.869], ["O", 0.175, 0.3615, 0.7088], ["Sc", 0.2409, 0.2788, 0.5749], ["O", 0.8092, 0.0923, 0.7813], ["O", 0.6265, 0.3252, 0.5833], ["O", 0.3076, 0.7217, 0.8042], ["Sc", 0.4313, 0.2571, 0.7805], ["O", 0.9717, 0.4615, 0.6658], ["O", 0.5093, 0.2907, 0.5092], ["Sc", 0.4229, 0.1423, 0.8724], ["Ta", 0.5569, 0.9878, 0.5943], ["O", 0.707, 0.4366, 0.5034], ["O", 0.4588, 0.5012, 0.6202], ["O", 0.5796, 0.1622, 0.7779], ["Sc", 0.7126, 0.7668, 0.9306], ["O", 0.94, 0.9646, 0.4622], ["O", 0.5191, 0.0155, 0.7165], ["O", 0.3212, 0.7246, 0.4859], ["O", 0.1485, 0.9133, 0.6228], ["O", 0.2298, 0.4346, 0.9491], ["Sc", 0.9632, 0.4299, 0.8221], ["O", 0.8918, 0.8666, 0.9764], ["O", 0.4042, 0.6266, 0.7318], ["O", 0.8321, 0.7362, 0.4662], ["Sc", 0.9877, 0.8021, 0.4846], ["O", 0.7619, 0.3985, 0.952], ["O", 0.9114, 0.5035, 0.7649], ["O", 0.3038, 0.9141, 0.9707], ["O", 0.0644, 0.293, 0.5713]]}, "definitions": "The barrier for holes is the channel's valence edge less the insulator's, and that for electrons is the insulator's conduction edge less the channel's. By our own rule, the glass's valence edge passes over one filled level for every 20 anions, which in oxides usually puts it 0.2 to 0.7 eV under the highest, and with nitrogen can put it further. Its conduction edge passes over up to as many empty levels that are spread over fewer than ten atoms.", "run_times": ["r²SCAN and HSE06 on the channel's crystal in our DFT code (8 atoms): 46 s on 16 vCPUs (Intel Xeon).", "melt, quench and vibrations of the glass with PET-MAD, 6 runs (102 atoms): 1,487 to 1,581 s each on 4 vCPUs (AMD EPYC).", "r²SCAN relaxation of the glass in our DFT code, 6 runs (102 atoms): 207 to 460 s each on 16 vCPUs (AMD EPYC).", "levels of the glass in our DFT code, once with HSE06 and twice with dielectric-dependent PBE0, 6 runs (102 atoms): 228 to 411 s each on 16 vCPUs (AMD EPYC).", "melt and quench of the insulator on the channel with PET-MAD, 10 runs (226 atoms): 925 to 1,587 s each on 16 vCPUs (AMD EPYC, Intel Xeon).", "r²SCAN relaxation of the stack in our DFT code, 10 runs (226 atoms): 257 to 800 s each on 16 vCPUs (AMD EPYC, Intel Xeon)."]}